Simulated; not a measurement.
{"formula": "BaAl(BO3)F2", "space_group": "P-62c", "property": "point defect", "of": {"defect": "B vacancy"}, "method": {"name": "DD-RSH-CAM supercell at one k-point, with the atoms held where r²SCAN left them after a search in PBEsol, and corrected for its size", "program": "VASP 6.6.1, with our DFT code for the band gap and the permittivities, and pydefect 0.10.1 for the correction"}, "notes": ["Charges from +3 to −3 were calculated, in a supercell of 64 atoms whose images lie 9.8 Å apart. There, at one mean-value k-point, away from Γ, VASP relaxed 34 defect structures with PBEsol, and then, with r²SCAN, the best at each charge that the defect held. A relaxation stops, often at its first step in the second functional, once it is predicted to gain under 4 meV more in the first or 8 meV in the second, and that gain is counted. One that runs out of steps may have up to 50 meV left. The size correction (after Kumagai and Oba) uses a static permittivity of 8.7 to 9.3 by axis.", "At a charge of −1 or above, the vacancy's holes can bond the anions around it in many ways. So further starting structures brought those anions together, or moved one towards the empty site. The most promising new structures, if any, were also relaxed in r²SCAN, and count where it finds them clearly lower. A still lower one isn't ruled out.", "Only the nearest neighbours are listed, so longer bonds may be left out.", "In our tests on nine oxides of Zn, Cd or main-group metals, DD-RSH-CAM's gap was always wider than the measured one, by 0.7 eV on average. So this gap may be too wide, and levels may lie nearer one edge or both than is given.", "The remaining notes are on the crystal's structure and ground state.", "The gap in r²SCAN is typically 20 to 30% too narrow, by our tests."], "caution": "Some of these results are doubtful; see the notes after them.", "structure": {"cell": {"a": 4.887, "c": 9.372}, "sites": [["Ba", "2a", 0, 0, 0], ["Al", "2c", "1/3", "2/3", 0.25], ["B", "2d", "2/3", "1/3", 0.25], ["O", "6h", 0.3829, 0.0555, 0.25], ["F", "4f", "1/3", "2/3", 0.0538]], "relaxed_in": "r²SCAN", "starting_structure": "a calculated one from the Materials Project"}, "values": {"host_band_gap_eV": 10.95, "stable_charges": [2, 1, -1, -3], "further_charges_may_be_stable": true, "transition_levels": [{"charges": "+2/+1", "above_valence_band_eV": 3.44, "below_conduction_band_eV": 7.51}, {"charges": "+1/-1", "above_valence_band_eV": 4.97, "below_conduction_band_eV": 5.98}, {"charges": "-1/-3", "above_valence_band_eV": 6.32, "below_conduction_band_eV": 4.64}]}, "ground_state": {"method": "r²SCAN", "program": "our DFT code", "energy_above_hull_meV_per_atom": 0, "magnetic_order": "none"}, "notes_on_the_results": {"notes": ["VASP then ran DD-RSH-CAM on seven of the defect's structures and on the perfect cell, with the atoms held. Those are the states that were stable in r²SCAN or might become so, and the hybrid hasn't tested any other charge. The valence-band top is the perfect cell's highest level, moved by r²SCAN's step from its k-point to the true top, and the gap of 11.0 eV is DD-RSH-CAM's by our DFT code. DD-RSH-CAM's share of exact exchange falls from 100% at short range to 38% at long range, which is the inverse of the crystal's electronic permittivity, and is half way between at 0.3 Å.", "As the Fermi level rises through the gap, the defect's charge goes from +2 to +1, then −1, then −3. (+2/+1) lies 3.44 eV above the valence-band top and 7.51 eV below the conduction-band bottom. (+1/−1) lies 4.97 eV above the valence-band top and 5.98 eV below the conduction-band bottom. It takes more than one electron at once, but there the charge 0 lies 0.07 eV higher, so near that a negative U isn't shown. (−1/−3) lies 6.32 eV above the valence-band top and 4.64 eV below the conduction-band bottom. It takes more than one electron at once, but there the charge −2 lies 0.05 eV higher, so near that a negative U isn't shown.", "Counting from the valence-band top, the study from r²SCAN's energies, in HSE06's gap of 8.3 eV, has (+2/+1) at 1.70 eV; (+1/−1) at 2.99 eV; (−1/−2) at 4.12 eV; (−2/−3) at 4.45 eV. That puts (+2/+1) 6.60 eV, (+1/−1) 5.31 eV, (−1/−2) 4.18 eV and (−2/−3) 3.85 eV below HSE06's conduction-band bottom.", "At a charge of −3, its 3 nearest O (at first 1.37 Å away) move about 0.2 Å outwards. At a charge of −1, one Al atom nearby moves 1.2 Å towards the site, and then has 3 O at 1.74 to 1.97 Å and 2 F at 1.76 Å, and two O have formed a bond of 1.52 Å. At a charge of +1, one O atom nearby moves 1.9 Å, into the empty site, and then has 2 O at 1.45 Å. At a charge of +2, with one unpaired electron and 80% of the atoms' spin on two O, one O atom nearby moves 1.3 Å, into the empty site, and then has 2 O at 1.33 to 1.36 Å.", "At a charge of +1, DD-RSH-CAM leaves a force of 2.3 eV/Å, net of any in the perfect cell, on an atom, so that state might gain up to some tenths of an eV by relaxing."], "on_the_method": {"known_error": "This sort of defect wasn't checked systematically, but donors' levels deeper than 0.1 eV were 0.4 eV from measured ones on average, and anion vacancies' 0.2 eV."}}, "run_times": {"this_property": ["Our DFT code, r²SCAN DFPT permittivity and Born charges with their ground state (16 atoms, 75 k-points, further k-points of its own for the field's response): 10 s on 16 vCPUs (AMD EPYC).", "Our DFT code, RPA@r²SCAN dielectric matrix at one q-point with its ground state (16 atoms, 4 k-points, 808 empty bands, 150 eV screening cutoff): 11 s on 16 vCPUs (Intel Xeon).", "Our DFT code, DD-RSH-CAM single point (16 atoms, 32 k-points): 25 s on 16 vCPUs (Intel Xeon).", "Our DFT code, DD-RSH-CAM's screened stand-in single point with band energies (16 atoms, 32 k-points, bands at 2 k-points): 33 s on 16 vCPUs (Intel Xeon).", "Our DFT code, r²SCAN single point (16 atoms, 75 k-points): 14 s on 4 vCPUs (Intel Xeon).", "Our DFT code, HSE06 single point with band energies (16 atoms, 32 k-points, bands at 2 k-points): 30 s on 16 vCPUs (Intel Xeon).", "Our DFT code, r²SCAN single point with band energies (16 atoms, 108 k-points, bands at 4 k-points): 19 s on 4 vCPUs (Intel Xeon).", "Our DFT code, r²SCAN DFPT Γ-point phonons, permittivity and Born charges with their ground state (16 atoms, 75 k-points, further k-points of its own for the field's response): 27 s on 16 vCPUs (AMD EPYC).", "pydefect, finite-size charge corrections, 44 runs: 1 to 4 s each on 4 vCPUs, summing to 92 s.", "Its runs, timed or not, include those on the perfect crystal, and the semilocal search for the defect's structures."]}}